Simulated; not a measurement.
{"material": "amorphous Ta₀.₇Hf₀.₃O₂.₃₅ on monolayer MoS₂", "family": "amorphous insulators on monolayer channels", "design": {"channel": "MoS2", "host": "Ta", "guest": "Hf", "share": 0.3, "nitrogen": 0}, "what": "one cell of amorphous Ta₀.₇Hf₀.₃O₂.₃₅", "formula": "Hf9Ta20O68", "method": "Quenched from the melt with the learned potential PET-MAD, which also gave the vibrations, and relaxed with its cell in r²SCAN (our DFT code). The gap with vibrations is from one snapshot, so its difference from the gap at rest is noisy. A gap is at Γ. It passes over one filled level for every 20 anions, and up to as many empty ones that are spread over fewer than ten atoms. The optical permittivity is from r²SCAN in VASP.", "check_against_measurements": {"summary": "This method failed its check, against 20 barriers for holes by photoemission on MoS₂ and WS₂ of one or more layers. A change of insulator was 1.31 eV off (root mean square), where 0.5 was allowed and predicting no change gives 1.28. The values were 1.0 eV off, and the worst, one each of TiO₂ and ZnO, 2.5 eV. Three changes of channel on silica were 0.95 eV off, against 0.57. Six conduction edges by internal photoemission were from 0.4 eV too low to 1.4 eV too high. These figures are from before hydrogen was tethered to the anions in the melt. The channel's gap, which the barrier for electrons subtracts, is unchecked, as are the density, the permittivity and the bonds.", "properties": {}}, "caveats": ["By our own rule, a cell is partly crystallised if its cations' strongest Bragg peak is over half a perfect crystal's. Glassy ones have 0.15 to 0.4 of it, and some lie between.", "The hybrid's gaps of these glasses can miss those of real films by about 2 eV either way. Silica's is 9.9 eV against a measured 8.9 (Afanas'ev and Stesmans, 2000)."], "quench_ps": 13.8, "partly_crystallised": false, "density_g_cm3": 7.444, "optical_permittivity_zz": 4.206, "gap_ev": {"r2scan": 4.011, "hse06": 5.081, "dielectric_dependent_pbe0": 5.736, "dielectric_dependent_pbe0_with_vibrations": 5.487}, "cations": {"Hf": {"anions_around": 5.889, "median_bond_angstrom": 2.075}, "Ta": {"anions_around": 5.55, "median_bond_angstrom": 1.954}}, "largest_force_left_ev_angstrom": 0.041, "structure_from_learned_potential": {"lattice_angstrom": [[11.187, 0.0, 0.0], [0.0, 11.187, 0.0], [0.0, 0.0, 11.187]], "sites_fractional": [["O", 0.8688, 0.2207, 0.8914], ["Hf", 0.1043, 0.2442, 0.5501], ["O", 0.8263, 0.258, 0.1372], ["O", 0.3881, 0.3195, 0.8975], ["Ta", 0.6538, 0.2851, 0.1377], ["O", 0.9566, 0.6701, 0.5576], ["O", 0.5361, 0.8844, 0.6126], ["O", 0.8254, 0.6278, 0.8266], ["O", 0.5802, 0.6986, 0.3499], ["O", 0.0206, 0.841, 0.3955], ["O", 0.1399, 0.4551, 0.8774], ["O", 0.9189, 0.4246, 0.7616], ["O", 0.1809, 0.7711, 0.594], ["O", 0.8644, 0.5215, 0.3709], ["Hf", 0.5096, 0.1991, 0.4224], ["Ta", 0.8074, 0.2977, 0.7627], ["O", 0.84, 0.9058, 0.2322], ["O", 0.6955, 0.1978, 0.4368], ["Ta", 0.1338, 0.6825, 0.1156], ["O", 0.4668, 0.7362, 0.1575], ["O", 0.8713, 0.5015, 0.0038], ["O", 0.3953, 0.7478, 0.8026], ["Ta", 0.6333, 0.7975, 0.4985], ["Ta", 0.5838, 0.0107, 0.9596], ["Ta", 0.8833, 0.7245, 0.7048], ["O", 0.8156, 0.7807, 0.0061], ["O", 0.3826, 0.5338, 0.9614], ["O", 0.1083, 0.5985, 0.4183], ["O", 0.9195, 0.2395, 0.5976], ["O", 0.485, 0.4715, 0.7122], ["O", 0.4508, 0.3509, 0.4827], ["O", 0.7836, 0.7306, 0.3919], ["Ta", 0.958, 0.6702, 0.3774], ["Hf", 0.3684, 0.7768, 0.6338], ["O", 0.5559, 0.2086, 0.2427], ["O", 0.5829, 0.3944, 0.0329], ["Ta", 0.2252, 0.1573, 0.2589], ["O", 0.2529, 0.2365, 0.6427], ["O", 0.1393, 0.2448, 0.3771], ["Ta", 0.4616, 0.5067, 0.5448], ["O", 0.6297, 0.5063, 0.483], ["O", 0.0452, 0.6309, 0.7431], ["O", 0.2758, 0.0773, 0.8691], ["O", 0.7168, 0.6436, 0.1709], ["O", 0.9144, 0.0256, 0.9998], ["Ta", 0.9511, 0.1897, 0.0483], ["O", 0.9217, 0.8599, 0.7903], ["O", 0.2736, 0.282, 0.155], ["O", 0.257, 0.0406, 0.1185], ["O", 0.1039, 0.4279, 0.5903], ["Ta", 0.5053, 0.4344, 0.8804], ["Ta", 0.8202, 0.123, 0.5093], ["Ta", 0.756, 0.6263, 0.0027], ["O", 0.5983, 0.618, 0.9377], ["O", 0.5035, 0.0856, 0.8134], ["O", 0.3056, 0.5854, 0.6022], ["O", 0.7551, 0.9749, 0.5611], ["Hf", 0.3496, 0.1099, 0.7083], ["Ta", 0.7033, 0.5537, 0.3405], ["O", 0.2597, 0.7702, 0.0193], ["Hf", 0.6804, 0.8256, 0.2303], ["O", 0.2348, 0.721, 0.2482], ["Ta", 0.9955, 0.5289, 0.8749], ["Hf", 0.4286, 0.7108, 0.9741], ["O", 0.6708, 0.3727, 0.8164], ["Ta", 0.1313, 0.5895, 0.5858], ["Hf", 0.6221, 0.0253, 0.6863], ["O", 0.9178, 0.0753, 0.3835], ["Hf", 0.2452, 0.3823, 0.0076], ["Ta", 0.9927, 0.9627, 0.268], ["Ta", 0.3897, 0.7101, 0.3117], ["O", 0.3579, 0.1316, 0.3539], ["O", 0.6709, 0.4191, 0.251], ["O", 0.0504, 0.8665, 0.1242], ["O", 0.0365, 0.1148, 0.181], ["Ta", 0.264, 0.9561, 0.9805], ["O", 0.628, 0.9235, 0.0956], ["O", 0.4963, 0.1211, 0.5854], ["Ta", 0.9663, 0.8719, 0.9624], ["O", 0.3075, 0.9574, 0.6286], ["O", 0.5114, 0.6796, 0.5622], ["O", 0.4343, 0.9138, 0.9693], ["O", 0.0305, 0.6853, 0.9683], ["Hf", 0.1765, 0.925, 0.4959], ["O", 0.6198, 0.9147, 0.374], ["O", 0.117, 0.9128, 0.9028], ["O", 0.9924, 0.6615, 0.2135], ["O", 0.0811, 0.2823, 0.0127], ["O", 0.3564, 0.8229, 0.4319], ["O", 0.3925, 0.5607, 0.3827], ["O", 0.6334, 0.1598, 0.0153], ["O", 0.7411, 0.7503, 0.6258], ["O", 0.1824, 0.5264, 0.1006], ["O", 0.1621, 0.9964, 0.328], ["O", 0.0936, 0.0608, 0.5638], ["O", 0.6853, 0.9526, 0.8437], ["O", 0.7277, 0.1717, 0.6758]]}, "structure_after_r2scan": {"lattice_angstrom": [[11.2, 0.264, 0.152], [0.264, 11.239, -0.23], [0.152, -0.23, 11.201]], "sites_fractional": [["O", 0.8698, 0.2219, 0.8948], ["Hf", 0.0948, 0.2463, 0.5569], ["O", 0.8144, 0.2572, 0.1381], ["O", 0.3711, 0.3116, 0.8828], ["Ta", 0.6416, 0.2933, 0.1352], ["O", 0.9597, 0.674, 0.5538], ["O", 0.5307, 0.8899, 0.6205], ["O", 0.831, 0.6322, 0.8273], ["O", 0.5824, 0.7064, 0.3506], ["O", 0.0212, 0.8412, 0.3922], ["O", 0.1383, 0.438, 0.8744], ["O", 0.9201, 0.4192, 0.7609], ["O", 0.1774, 0.7736, 0.5938], ["O", 0.8706, 0.5272, 0.357], ["Hf", 0.5063, 0.1915, 0.4282], ["Ta", 0.8105, 0.2957, 0.7663], ["O", 0.8417, 0.9094, 0.2365], ["O", 0.6891, 0.1893, 0.4471], ["Ta", 0.1456, 0.6772, 0.1092], ["O", 0.4643, 0.7313, 0.1557], ["O", 0.882, 0.5078, 0.001], ["O", 0.3895, 0.7615, 0.8032], ["Ta", 0.6304, 0.7983, 0.5038], ["Ta", 0.584, 0.0088, 0.9651], ["Ta", 0.8811, 0.7249, 0.7035], ["O", 0.8284, 0.7919, 0.0088], ["O", 0.4019, 0.5461, 0.9315], ["O", 0.1127, 0.5975, 0.4117], ["O", 0.9087, 0.2446, 0.6013], ["O", 0.4904, 0.461, 0.6992], ["O", 0.4474, 0.3502, 0.4789], ["O", 0.7845, 0.7359, 0.3966], ["Ta", 0.9625, 0.6723, 0.3728], ["Hf", 0.3634, 0.7824, 0.6365], ["O", 0.5549, 0.2293, 0.2532], ["O", 0.5542, 0.3849, 0.0272], ["Ta", 0.2258, 0.1476, 0.2648], ["O", 0.2361, 0.2304, 0.6542], ["O", 0.138, 0.2392, 0.3853], ["Ta", 0.4677, 0.5073, 0.5377], ["O", 0.6341, 0.506, 0.4705], ["O", 0.045, 0.6251, 0.7369], ["O", 0.2703, 0.0774, 0.8807], ["O", 0.7293, 0.6605, 0.1746], ["O", 0.9205, 0.0237, 0.995], ["Ta", 0.9444, 0.1843, 0.0518], ["O", 0.9259, 0.8576, 0.7881], ["O", 0.2643, 0.2657, 0.1551], ["O", 0.2538, 0.028, 0.1231], ["O", 0.1076, 0.4312, 0.5807], ["Ta", 0.4934, 0.4175, 0.8674], ["Ta", 0.8164, 0.1188, 0.5178], ["Ta", 0.769, 0.6416, 0.0058], ["O", 0.6155, 0.6487, 0.9475], ["O", 0.4985, 0.0839, 0.8254], ["O", 0.3088, 0.5866, 0.5985], ["O", 0.7562, 0.9718, 0.5652], ["Hf", 0.3431, 0.1126, 0.7188], ["Ta", 0.7085, 0.5624, 0.3323], ["O", 0.2662, 0.7664, 0.0215], ["Hf", 0.6839, 0.8387, 0.239], ["O", 0.2365, 0.7129, 0.2477], ["Ta", 0.9989, 0.5251, 0.8673], ["Hf", 0.4427, 0.7163, 0.9696], ["O", 0.6705, 0.3759, 0.8207], ["Ta", 0.1354, 0.5911, 0.579], ["Hf", 0.6198, 0.0272, 0.6936], ["O", 0.915, 0.0764, 0.3862], ["Hf", 0.2295, 0.3563, 0.0078], ["Ta", 0.9945, 0.9626, 0.2683], ["Ta", 0.3908, 0.7093, 0.3093], ["O", 0.3633, 0.1227, 0.35], ["O", 0.6709, 0.4407, 0.2268], ["O", 0.0553, 0.8658, 0.1193], ["O", 0.0295, 0.1122, 0.1833], ["Ta", 0.266, 0.9488, 0.9793], ["O", 0.6248, 0.9267, 0.1038], ["O", 0.4908, 0.1266, 0.5978], ["Ta", 0.9788, 0.8671, 0.9576], ["O", 0.2979, 0.9634, 0.6329], ["O", 0.5114, 0.6829, 0.5634], ["O", 0.4382, 0.9129, 0.9731], ["O", 0.0428, 0.6813, 0.9639], ["Hf", 0.1711, 0.9249, 0.4991], ["O", 0.6125, 0.9218, 0.387], ["O", 0.1284, 0.9004, 0.8924], ["O", 0.0025, 0.6641, 0.209], ["O", 0.0737, 0.2728, 0.015], ["O", 0.3507, 0.8251, 0.4328], ["O", 0.4046, 0.5616, 0.3761], ["O", 0.6315, 0.1564, 0.0209], ["O", 0.736, 0.7507, 0.6313], ["O", 0.1982, 0.5185, 0.0899], ["O", 0.1599, 0.9948, 0.3313], ["O", 0.0795, 0.0636, 0.5648], ["O", 0.6862, 0.9488, 0.8445], ["O", 0.7273, 0.1669, 0.6879]]}, "run_times": ["r²SCAN and HSE06 on the channel in our DFT code, 2 runs (3 to 12 atoms): 8 to 30 s each on 16 vCPUs (AMD EPYC, Intel Xeon).", "melt, quench and vibrations of the glass with PET-MAD, 6 runs (97 atoms): 1,628 to 2,008 s each on 4 vCPUs (AMD EPYC).", "r²SCAN relaxation of the glass in our DFT code, 6 runs (97 atoms): 129 to 604 s each on 16 vCPUs (AMD EPYC, Intel Xeon).", "levels of the glass in our DFT code, once with HSE06 and twice with dielectric-dependent PBE0, 6 runs (97 atoms): 219 to 440 s each on 16 vCPUs (AMD EPYC, Intel Xeon).", "melt and quench of the film with PET-MAD, 16 runs (126 atoms): 765 to 1,824 s each on 4 vCPUs (AMD EPYC, Intel Xeon).", "relaxation of the sheet on the film with PET-MAD and D3, 16 runs (162 atoms): 427 to 564 s each on 4 vCPUs (AMD EPYC).", "r²SCAN+rVV10 relaxation of the stack in our DFT code, 16 runs (162 atoms): 81 to 314 s each on 16 vCPUs (AMD EPYC, Intel Xeon)."]}